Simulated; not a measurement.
{"formula": "BaSrNiF6", "space_group": "P-31c", "property": "magnetic ordering temperature, exchange couplings and magnons", "method": {"name": "r²SCAN+U (U = 2.4 eV on Ni) fit to collinear orders' energies, with a classical Monte Carlo", "program": "The DFT code and UppASD 6.0.2", "known_error": "On oxides and fluorides with a U it was mostly too low, and came within a quarter of the measured ordering temperature for 7 of 9 in our first test but only 1 of 11 in a second, where it gave 0.1 to 2 times the measured one, and it was far too high for a ferromagnetic iodide."}, "notes": ["These values belong to the calculated collinear order, which may well not be the real one, and another order would have others.", "The couplings are from the energies of collinear orders, with the relaxed crystal held. 10 runs were made, in cells of up to 36 atoms. The k-meshes have 16 to 48 points.", "The model leaves out anisotropy, which can hold a collinear order against a small gain.", "The Curie–Weiss temperature is much rougher than an ordering temperature, and can have the wrong sign where couplings compete.", "A coupling's neighbours are the number of such pairs that an atom of its first site has, on average.", "With the same couplings, quantum spins S would have mean-field and Curie–Weiss temperatures (S + 1)/S times as large as these classical ones.", "With a U the couplings and magnons may still be too strong. Classical spins order too low, which can hide that in the temperature.", "The remaining notes are on the crystal's structure and ground state.", "In our tests on five chlorides and bromides, the gap in r²SCAN with a U was up to 1.5 eV too narrow. We have tested no fluoride, whose gap may be several eV too narrow.", "r²SCAN+U can choose the wrong magnetic order, or give one to a crystal that really has none."], "caution": "Some of these results are doubtful; see the notes after them.", "values": {"curie_temperature_K": null, "mean_field_temperature_K": null, "curie_weiss_temperature_K": -0.36, "model_keeps_the_order": false, "magnon_bandwidth_meV": null, "mean_spins_with_what_they_induce_μB": {"Ni": 2.0}, "chief_couplings": [{"pair": "Ni–Ni", "distance_Å": 5.86, "neighbours": 6, "J_meV": 0.0}, {"pair": "Ni–Ni", "distance_Å": 6.35, "neighbours": 6, "J_meV": 0.0}, {"pair": "Ni–Ni", "distance_Å": 8.64, "neighbours": 6, "J_meV": -0.02}]}, "structure": {"cell": {"a": 5.859, "c": 10.74}, "sites": [["Ba", "2b", 0, 0, 0], ["Sr", "2c", "1/3", "2/3", 0.25], ["Ni", "2d", "2/3", "1/3", 0.25], ["F", "12i", 0.0487, 0.3826, 0.643]], "relaxed_in": "r²SCAN+U (U = 2.4 eV on Ni)", "starting_structure": "a calculated one from the Alexandria database"}, "ground_state": {"method": "r²SCAN+U", "program": "dft", "energy_above_hull_meV_per_atom": 110, "magnetic_order": "ferromagnetic", "kind_of_order_is_decided_in_this_method": false}, "notes_on_the_results": {"notes": ["They are fitted to E = −Σ J e·e over pairs of unit vectors, so a positive J favours parallel spins. There are 3 couplings, out to 8.6 Å, which take in those of longer bonds. The fit misses the energies by 0.00 meV per spin, where those energies span 0.10 meV per spin. One of the orders lies 0.10 meV per spin below the calculated order.", "All of one atom's couplings add up to: Ni −0.09 meV.", "Cooled in UppASD, the model ends in another collinear order, 0.10 meV per spin below this order. In that state the Ni–Ni pairs at 6.35 Å that are parallel in this order have a mean cosine of −1.00, and the Ni–Ni pairs at 8.64 Å that are parallel in this order have a mean cosine of −1.00.", "In a classical Monte Carlo (UppASD) the cooled state orders at 0.31 K, against 0.39 K in mean field. Since that state isn't the collinear order that was calculated, neither of its temperatures is given as a value. The order's stiffness depends on distant couplings, which stand in for all longer ones, so the Monte Carlo's figure is rough.", "The remaining notes are on the crystal's structure and ground state.", "The magnetic order is undecided, since the lowest states are too close to rank with confidence."]}, "run_times": {"this_property": ["r²SCAN+U single point, 2 runs (18 atoms, 48 k-points, spin-polarised): 15 to 21 s each on 4 vCPUs (AMD EPYC).", "r²SCAN+U single point, 8 runs (36 atoms, spin-polarised): from 15 s (16 k-points) to 32 s (32 k-points) on 16 vCPUs (AMD EPYC), summing to 2.7 min.", "UppASD, classical Heisenberg Monte Carlo temperature scan with the model's ground state (2 spins and 18 couplings per cell, supercells of some thousands of spins): 28 s on 16 vCPUs (AMD EPYC).", "Together these used 53 vCPU-minutes."]}}